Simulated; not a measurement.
{"formula": "Ba6Au2TlI3", "space_group": "C2/m", "property": "Mössbauer parameters", "of": {"nucleus": "197Au"}, "method": {"name": "r²SCAN+rVV10", "program": "dft", "known_error": "Those of linear gold(I) were 11 to 38% too small, and those of square-planar gold(III) up to 1.9 mm/s off, most of all where the measured one is near zero."}, "notes": ["Spin–orbit coupling is left out, which can move the gradients at and beside Au, Tl and I. In our tests it moved some heavy elements' by next to nothing, and Bi's in Bi₂Se₃ by over half.", "The line was fitted to shifts from −1.47 to +2.45 mm/s, so one outside that range may be further off."], "structure": {"cell": {"a": 22.261, "b": 4.67, "c": 10.419, "beta": 111.36}, "sites": [["Ba", "4i", 0.1635, 0, 0.1021], ["Ba", "4i", 0.1782, 0, 0.5554], ["Ba", "4i", 0.4922, 0, 0.7535], ["Au", "4i", 0.334, 0, 0.6724], ["Tl", "2a", 0, 0, 0], ["I", "2c", 0, 0, 0.5], ["I", "4i", 0.3347, 0, 0.1722]], "relaxed_in": "r²SCAN+rVV10", "starting_structure": "a calculated one from the Alexandria database"}, "values": {"sites": {"Au": {"isomer_shift_mm_per_s": null, "quadrupole_splitting_mm_per_s": -0.68, "Vzz_1e21_V_per_m2": -5.9, "asymmetry": 0.72, "Vzz_axis": "at 68° to its shortest bond (to Ba)"}}}, "ground_state": {"method": "r²SCAN+rVV10", "program": "dft", "energy_above_hull_meV_per_atom": 30, "magnetic_order": "none"}, "notes_on_the_results": {"notes": ["The parameters are for atoms at rest. Velocities are for the γ ray of 77.3 keV. The splitting has the sign of eQVzz, for the ground level's tabulated quadrupole moment Q of +547 mb (Stone, IAEA, INDC(NDS)-0833, 2021).", "At Au the isomer shift comes out as +8.31 mm/s.", "By Löwdin's projections in the DFT code, Au's d orbitals hold 9.69 electrons, and dxy + dx²−y² − (dxz + dyz)/2 − dz² is 0.00, with z along the axis of Vzz. These counts move charge from anions to cations, so they compare only between sites with like neighbours, and to about 0.03 electron. A positive imbalance makes Vzz more positive, but uneven p orbitals, which aren't counted, often outweigh it.", "The isomer shift is against a source in Pt, from the density at the nucleus by a straight line that is fitted to the measured shifts of 12 sites. It misses those by nearly a fifth of their range, so the shift isn't given as a value."]}, "run_times": {"this_property": ["r²SCAN+rVV10 single point with electric field gradients (12 atoms, 405 k-points): 2.2 min on 16 vCPUs (Intel Xeon).", "r²SCAN+rVV10 single point with electric field gradients on a coarser k-mesh as a check (12 atoms, 192 k-points): 52 s on 4 vCPUs (Intel Xeon).", "r²SCAN+rVV10 single point (12 atoms, 192 k-points): 31 s on 16 vCPUs (AMD EPYC).", "Together these used 46 vCPU-minutes."]}}